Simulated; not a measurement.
{"formula": "Sc6CoSn2", "space_group": "P-62m", "property": "plasma frequency and Fermi velocity", "method": {"name": "r²SCAN", "program": "The DFT code and BoltzTraP2 26.3.1", "known_error": "In our tests on 28 metals, its plasma frequencies missed the measured ones by 13% in the median and were mostly too high, most of all in the magnets Fe and FeSn, at 1.7 and 2.6 times the measured."}, "notes": ["BoltzTraP2 interpolated the bands from 120 irreducible k-points. The sums over the Fermi surface are at 300 K, without spin–orbit coupling. The plasma frequency is Drude's, unscreened. All electrons are taken to have one mean free path λ, which isn't calculated. Correlations that make electrons heavier are left out.", "These are the figures of the magnetic order that is given, and can change much with that order.", "The remaining notes are on the crystal's structure and ground state.", "r²SCAN puts the magnetic metals Cr, Fe and Co too low in energy beside many of their compounds, so one that has been made can seem unstable, most of all where that element is among its competing phases.", "r²SCAN can give a metal moments that are too large, or that the real one lacks, and can choose the wrong order."], "values": {"plasma_frequency_eV": 2.84, "rms_fermi_velocity_1e5_m_per_s": 2.86, "resistivity_times_mean_free_path_1e-16_ohm_m2": 20.3, "lowest_plasma_frequency_eV": 1.63, "highest_plasma_frequency_eV": 4.35, "resistivity_times_mean_free_path_along_best_axis_1e-16_ohm_m2": 9.51, "resistivity_times_mean_free_path_along_worst_axis_1e-16_ohm_m2": 47.2, "spin_polarisation_of_current_percent": 20}, "structure": {"cell": {"a": 7.951, "c": 3.608}, "sites": [["Sc", "3f", 0.3901, 0, 0], ["Sc", "3g", 0.764, 0, 0.5], ["Co", "1a", 0, 0, 0], ["Sn", "2d", "1/3", "2/3", 0.5]], "relaxed_in": "r²SCAN", "starting_structure": "a calculated one from the Alexandria database"}, "ground_state": {"method": "r²SCAN", "program": "dft", "energy_above_hull_meV_per_atom": 27, "magnetic_order": "ferromagnetic"}, "notes_on_the_results": {"notes": ["The plasma frequency is 1.63 eV in the ab plane and 4.35 along c, with a root mean square of 2.84.", "The resistivity times λ is 47.2 × 10⁻¹⁶ Ω m² in the ab plane and 9.51 along c, with a harmonic mean of 20.3.", "The mean plasma frequency is 2.20 eV for the majority spin and 1.80 eV for the minority spin, which add in squares. In these sums the two spins have 0.60 and 0.23 states per eV and atom, with root-mean-square velocities of 2.60 and 3.43 × 10⁵ m/s. With one relaxation time, the current's spin polarisation is 20%, in favour of the majority spin."]}, "run_times": {"this_property": ["r²SCAN single point with band energies, 3 runs (9 atoms, 672 k-points, spin-polarised): from 27 s (bands at 49 k-points) to 54 s (bands at 320 k-points) on 16 vCPUs (AMD EPYC), summing to 2.0 min.", "BoltzTraP2, band interpolation and Boltzmann transport, 2 runs (9 atoms): 6 s (15 bands, 49 irreducible k-points) and 7 s (16 bands, 120 irreducible k-points) on 4 vCPUs (Intel Xeon).", "Together these used 32 vCPU-minutes."]}}